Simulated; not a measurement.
{"formula": "Ca2AgGa2", "space_group": "P4/mbm", "property": "electric field gradients and quadrupole couplings", "method": {"name": "r²SCAN", "program": "dft", "known_error": "In our tests on 74 crystals, 83 quadrupole couplings of various elements lay typically 10% from the measured ones, and within 25% four times in five, though small ones can be far off."}, "notes": ["The gradients are for atoms at rest. Vzz is the tensor's principal value of largest size. A coupling is the size of eQVzz/h, for the isotope's tabulated quadrupole moment Q (Stone, IAEA, INDC(NDS)-0833, 2021)."], "caution": "Some of these results are doubtful; see the notes after them.", "structure": {"cell": {"a": 7.138, "c": 4.601}, "sites": [["Ca", "4g", 0.1734, 0.6734, 0], ["Ag", "2b", 0, 0, 0.5], ["Ga", "4h", 0.3734, 0.8734, 0.5]], "relaxed_in": "r²SCAN", "starting_structure": "a calculated one from the Alexandria database"}, "values": {"sites": {"Ca": {"Vzz_1e21_V_per_m2": 2.4, "asymmetry": 0.26, "isotope": "43Ca", "quadrupole_coupling_size_MHz": 2.37, "highest_NQR_line_MHz": 0.503}, "Ag": {"Vzz_1e21_V_per_m2": 10.2, "asymmetry": 0.0}, "Ga": {"Vzz_1e21_V_per_m2": -4.91, "asymmetry": 0.91, "Vzz_axis": "along c", "isotope": "69Ga", "quadrupole_coupling_size_MHz": 20.3, "highest_NQR_line_MHz": 11.5}}}, "ground_state": {"method": "r²SCAN", "program": "dft", "energy_above_hull_meV_per_atom": 94, "magnetic_order": "none"}, "notes_on_the_results": {"notes": ["By Löwdin's projections, Ga's p orbital along the axis of Vzz holds 1.01 electrons, and the two across it 0.80 each on average. These counts move charge from anions to cations, so they compare only between sites with like neighbours, and to about 0.03 electron. In our tests such counts followed large changes of a gradient, but not always those of about 10%.", "At Ca and Ag, a coarser mesh of k-points may change the gradient by up to a quarter, or by 0.04 × 10²¹ V/m² where it is small.", "Where the asymmetry is near 1, Vzz's sign and axis say little."]}, "run_times": {"this_property": ["r²SCAN single point with electric field gradients (10 atoms, 1,664 k-points): 9 s on 16 vCPUs (AMD EPYC).", "r²SCAN single point with electric field gradients (10 atoms, 784 k-points): 31 s on 4 vCPUs (Intel Xeon).", "r²SCAN single point (10 atoms, 350 k-points): 32 s on 4 vCPUs (Intel Xeon).", "Together these used 6.6 vCPU-minutes."]}}